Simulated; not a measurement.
{"formula": "C12H19N3O5", "space_group": "C2", "property": "effective masses", "method": {"name": "r²SCAN+rVV10 without spin–orbit coupling or phonons, as the bare bands' conductivity masses, averaged over each edge's carriers at 300 K", "program": "The DFT code and BoltzTraP2 26.3.1"}, "notes": ["A carrier's mass is the harmonic mean over directions.", "The distance to the next band is the least at one k-point, among the states within 0.1 eV of the edge.", "A density-of-states mass gives the effective density of states at 300 K, and can lie under the conductivity mass where a band isn't parabolic.", "Values are capped at 50 mₑ. A heavier mass is only rough, and the interpolation's noise can make it far too light.", "Coordinates of k are in the reciprocal axes of the conventional cell.", "The remaining notes are on the crystal's structure and ground state.", "In a crystal of molecules, the gap in r²SCAN+rVV10 was typically 35 to 45% narrower than by G₀W₀ in our tests."], "structure": {"cell": {"a": 16.504, "b": 7.653, "c": 11.967, "beta": 120.1}, "sites": [["C", "4c", 0.0407, 0.0104, 0.2097], ["C", "4c", 0.0587, 1, 0.8137], ["C", "4c", 0.1054, 0.4764, 0.8415], ["C", "4c", 0.1306, 0.467, 0.547], ["C", "4c", 0.1292, 0.982, 0.9574], ["C", "4c", 0.1465, 0.4647, 0.0575], ["C", "4c", 0.1481, 0.7926, 0.5192], ["C", "4c", 0.1784, 0.3474, 0.6656], ["C", "4c", 0.1922, 0.6297, 0.5953], ["C", "4c", 0.2263, 0.4785, 0.7783], ["C", "4c", 0.2302, 0.9768, 0.9927], ["C", "4c", 0.2433, 0.4738, 0.0979], ["H", "4c", 0.0475, 0.1178, 0.1545], ["H", "4c", 0.0606, 0.8887, 0.1818], ["H", "4c", 0.05, 0.4564, 0.1188], ["H", "4c", 0.0608, 0.501, 0.528], ["H", "4c", 0.0638, 0.4198, 0.3625], ["H", "4c", 0.065, 0.8889, 0.7608], ["H", "4c", 0.0908, 0.0338, 0.3115], ["H", "4c", 0.0741, 0.1182, 0.7763], ["H", "4c", 0.0894, 0.8321, 0.5317], ["H", "4c", 0.1129, 0.8628, 0.9934], ["H", "4c", 0.1191, 0.0907, 0.009], ["H", "4c", 0.1218, 0.7654, 0.4167], ["H", "4c", 0.1288, 0.2614, 0.6736], ["H", "4c", 0.1696, 0.4523, 0.2391], ["H", "4c", 0.1994, 0.9486, 0.176], ["H", "4c", 0.2056, 0.9714, 0.8005], ["H", "4c", 0.2244, 0.1483, 0.6115], ["H", "4c", 0.2327, 0.4022, 0.447], ["H", "4c", 0.2583, 0.6046, 0.5964], ["O", "4c", 0.0472, 0.4838, 0.7241], ["O", "4c", 0.126, 0.3898, 0.4368], ["O", "4c", 0.2098, 0.6495, 0.7243], ["O", "4c", 0.2129, 0.9336, 0.5622], ["O", "4c", 0.2516, 0.2519, 0.6655], ["N", "4c", 0.0804, 0.4684, 0.9322], ["N", "4c", 0.1195, 0.451, 0.1448], ["N", "4c", 0.2012, 0.4736, 0.8783]], "relaxed_in": "r²SCAN+rVV10", "starting_structure": "a measured one from the Crystallography Open Database"}, "values": {"electron_mass_mₑ": 41, "electron_masses_by_direction_mₑ": {"at 4° from a": 23, "along b": 41, "at 4° from the normal to the ab plane": "over 50"}, "electron_density_of_states_mass_mₑ": 14, "effective_density_of_conduction_states_at_300_K_per_cm3": 1.3e+21, "conduction_bottom_at": "near k = (0.08, 0.49, 0.46)", "distance_to_the_next_conduction_band_eV": 0.16, "hole_mass_mₑ": 12, "hole_masses_by_direction_mₑ": {"along b": 4.8, "at 12° from the normal to the ab plane": 31, "at 12° from a": "over 50"}, "hole_density_of_states_mass_mₑ": 8.3, "effective_density_of_valence_states_at_300_K_per_cm3": 6e+20, "valence_top_at": "zone-boundary point k = (1, 0, −0.5)", "distance_to_the_next_valence_band_eV": 0.03}, "ground_state": {"method": "r²SCAN+rVV10", "program": "dft", "energy_above_hull_meV_per_atom": 173, "magnetic_order": "none"}, "notes_on_the_results": {"notes": ["Electrons, whose edge lies at a point near k = (0.08, 0.49, 0.46): 22.8 mₑ at 4° from a, 40.9 along b and 230 at 4° from the normal to the ab plane, with a harmonic mean of 41.3. Their density-of-states mass, with all bands and valleys, is 13.7 mₑ. At the edge's own wavevector, the next band lies 0.22 eV higher. Among the states within 0.1 eV of the edge, that vertical distance falls to about 0.16 eV.", "Holes, whose edge lies at the zone-boundary point k = (1, 0, −0.5): 4.84 mₑ along b, 31.2 at 12° from the normal to the ab plane and 120 at 12° from a, with a harmonic mean of 12.1. Their density-of-states mass, with all bands and valleys, is 8.32 mₑ. At the edge's own wavevector, the next band lies 0.15 eV lower. Among the states within 0.1 eV of the edge, that vertical distance falls to about 0.03 eV.", "The remaining notes are on the crystal's structure and ground state.", "Its volume ends 5% smaller than in the measured structure from which it began. The calculation leaves out thermal and zero-point expansion."], "on_the_method": {"known_error": "We have no test on crystals of molecules or on bands as narrow as its electrons' and holes', whose masses depend strongly on the functional, and whose real carriers often hop as small polarons."}}, "run_times": {"this_property": ["r²SCAN+rVV10 single point with band energies, 5 runs (78 atoms, 18 k-points): from 9 s (bands at 1 k-point) to 4.0 min (bands at 320 k-points) on 16 vCPUs, summing to 7.7 min.", "BoltzTraP2, band interpolation and Boltzmann transport (78 atoms, 7 bands, 172 irreducible k-points): 3 s on 4 vCPUs (Intel Xeon).", "Together these used 2.0 vCPU-hours."]}}